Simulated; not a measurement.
{"series": "Responses to fields and strains: ZrO2 with 2 In on cation sites and 1 anion vacancy, in a cell of 32 formula units, as a (111) film", "what_changes": "the strain", "about": "These values are gathered from the members' own records, and the series may have further members that aren't given here. A pair of members is compared in the methods that have both. The methods disagree on it if two put it in opposite orders, each by more than any stated margin, and it's otherwise too close to tell if one is within that margin. Signs are counted likewise. A percentage is null where the mean size is within the margin. Agreement between methods doesn't show that they're right.", "quantities": [{"quantity": "the polar phase's static permittivity normal to the film", "methods_and_checks": ["DFT, for one domain at 0 K, from structures that the learned potential PET-MAD proposed. Each functional has its own relaxations. Against measurements, the static permittivity of stress-free cells in r²SCAN+rVV10 had errors of −31 to +145% (8 values) in HfO2 and its alloys and −11 to +27% (6 values) in ZrO2 and its alloys."], "members": [{"member": "-2%", "r²SCAN+rVV10": 25.0, "r²SCAN": 25.8, "PBEsol": 26.4, "LDA": 24.8}, {"member": "0%", "r²SCAN+rVV10": 24.4, "r²SCAN": 25.2, "PBEsol": 25.7, "LDA": 24.1}, {"member": "2%", "r²SCAN+rVV10": 26.7, "r²SCAN": 27.9, "PBEsol": 27.7, "LDA": 26.1}], "agreement": {"margin": 0.3, "all methods": {"on_each_member's_sign": {"agree": 3, "disagree": 0}, "on_each_pair's_order": {"agree": 3, "disagree": 0}}, "r²SCAN against r²SCAN+rVV10": {"on_each_member's_sign": {"agree": 3, "disagree": 0}, "on_each_pair's_order": {"agree": 3, "disagree": 0}, "mean_difference": 0.933, "mean_absolute_difference_as_percent_of_the_mean_size": 3.7, "mean_absolute_difference_in_changes_between_members_as_percent_of_their_mean_size": 17.4}, "PBEsol against r²SCAN+rVV10": {"on_each_member's_sign": {"agree": 3, "disagree": 0}, "on_each_pair's_order": {"agree": 3, "disagree": 0}, "mean_difference": 1.23, "mean_absolute_difference_as_percent_of_the_mean_size": 4.9, "mean_absolute_difference_in_changes_between_members_as_percent_of_their_mean_size": 17.4}, "LDA against r²SCAN+rVV10": {"on_each_member's_sign": {"agree": 3, "disagree": 0}, "on_each_pair's_order": {"agree": 3, "disagree": 0}, "mean_difference": -0.367, "mean_absolute_difference_as_percent_of_the_mean_size": 1.4, "mean_absolute_difference_in_changes_between_members_as_percent_of_their_mean_size": 17.4}}}, {"quantity": "the polar phase's e33, in C/m²", "methods_and_checks": ["DFT, for one domain at 0 K, from structures that the learned potential PET-MAD proposed. Each functional has its own relaxations. Signs are for an axis along the polarisation, as counted from the fluorite structure. This quantity wasn't checked against measurements in HfO2 or ZrO2."], "members": [{"member": "-2%", "r²SCAN+rVV10": -1.9, "r²SCAN": -1.65, "PBEsol": -1.8, "LDA": -2.12}, {"member": "0%", "r²SCAN+rVV10": -1.41, "r²SCAN": -1.27, "PBEsol": -1.34, "LDA": -1.53}, {"member": "2%", "r²SCAN+rVV10": -1.41, "r²SCAN": -1.42, "PBEsol": -1.35, "LDA": -1.4}], "agreement": {"margin": 0.015, "all methods": {"on_each_member's_sign": {"agree": 3, "disagree": 0}, "on_each_pair's_order": {"agree": 2, "disagree": 1}}, "r²SCAN against r²SCAN+rVV10": {"on_each_member's_sign": {"agree": 3, "disagree": 0}, "on_each_pair's_order": {"agree": 2, "disagree": 0, "too_close_to_tell": 1}, "mean_difference": 0.127, "mean_absolute_difference_as_percent_of_the_mean_size": 8.5, "mean_absolute_difference_in_changes_between_members_as_percent_of_their_mean_size": 53.1}, "PBEsol against r²SCAN+rVV10": {"on_each_member's_sign": {"agree": 3, "disagree": 0}, "on_each_pair's_order": {"agree": 2, "disagree": 0, "too_close_to_tell": 1}, "mean_difference": 0.0767, "mean_absolute_difference_as_percent_of_the_mean_size": 4.9, "mean_absolute_difference_in_changes_between_members_as_percent_of_their_mean_size": 8.2}, "LDA against r²SCAN+rVV10": {"on_each_member's_sign": {"agree": 3, "disagree": 0}, "on_each_pair's_order": {"agree": 2, "disagree": 0, "too_close_to_tell": 1}, "mean_difference": -0.11, "mean_absolute_difference_as_percent_of_the_mean_size": 7.4, "mean_absolute_difference_in_changes_between_members_as_percent_of_their_mean_size": 46.9}}}, {"quantity": "the polar phase's d33 with its plane clamped, in pm/V", "methods_and_checks": ["DFT, for one domain at 0 K, from structures that the learned potential PET-MAD proposed. Each functional has its own relaxations. Signs are for an axis along the polarisation, as counted from the fluorite structure. This quantity wasn't checked against measurements in HfO2 or ZrO2."], "members": [{"member": "-2%", "r²SCAN+rVV10": -3.72, "r²SCAN": -4.1, "PBEsol": -3.67, "LDA": -3.27}, {"member": "0%", "r²SCAN+rVV10": -2.0, "r²SCAN": -2.22, "PBEsol": -1.92, "LDA": -1.53}, {"member": "2%", "r²SCAN+rVV10": 0.28, "r²SCAN": 0.27, "PBEsol": 0.19, "LDA": 0.87}], "agreement": {"margin": 0.05, "all methods": {"on_each_member's_sign": {"agree": 3, "disagree": 0}, "on_each_pair's_order": {"agree": 3, "disagree": 0}}, "r²SCAN against r²SCAN+rVV10": {"on_each_member's_sign": {"agree": 3, "disagree": 0}, "on_each_pair's_order": {"agree": 3, "disagree": 0}, "mean_difference": -0.203, "mean_absolute_difference_as_percent_of_the_mean_size": 10.2, "mean_absolute_difference_in_changes_between_members_as_percent_of_their_mean_size": 9.2}, "PBEsol against r²SCAN+rVV10": {"on_each_member's_sign": {"agree": 3, "disagree": 0}, "on_each_pair's_order": {"agree": 3, "disagree": 0}, "mean_difference": 0.0133, "mean_absolute_difference_as_percent_of_the_mean_size": 3.7, "mean_absolute_difference_in_changes_between_members_as_percent_of_their_mean_size": 4.3}, "LDA against r²SCAN+rVV10": {"on_each_member's_sign": {"agree": 3, "disagree": 0}, "on_each_pair's_order": {"agree": 3, "disagree": 0}, "mean_difference": 0.503, "mean_absolute_difference_as_percent_of_the_mean_size": 25.2, "mean_absolute_difference_in_changes_between_members_as_percent_of_their_mean_size": 3.5}}}, {"quantity": "the tetragonal phase's static permittivity normal to the film, with its fourfold axis at about 55° to the film's normal", "methods_and_checks": ["DFT, for one domain at 0 K, from structures that the learned potential PET-MAD proposed. Each functional has its own relaxations. Against measurements, the static permittivity of stress-free cells in r²SCAN+rVV10 had errors of −31 to +145% (8 values) in HfO2 and its alloys and −11 to +27% (6 values) in ZrO2 and its alloys."], "members": [{"member": "-2%", "note": "In r²SCAN the tetragonal cell has distorted with the cell's own period, and only 76% of the Hf and Zr that could have eight bonds keep them. That can halve its permittivity. The other methods are in a less distorted form. The tetragonal phase's ions don't respond linearly to fields of ±1 MV/cm in r²SCAN+rVV10, so its linear values may hold only for much smaller ones.", "r²SCAN+rVV10": 55.4, "r²SCAN": 42.6, "PBEsol": 54.0, "LDA": 49.4}, {"member": "0%", "r²SCAN+rVV10": 47.3, "r²SCAN": 55.5, "PBEsol": 50.9, "LDA": 39.2}, {"member": "2%", "note": "In every method the tetragonal cell has distorted with the cell's own period, and only 53% of the Hf and Zr that could have eight bonds keep them. That can halve its permittivity.", "r²SCAN+rVV10": 27.2, "r²SCAN": 27.3, "PBEsol": 28.3, "LDA": 27.6}], "agreement": {"margin": 0.4, "all methods": {"on_each_member's_sign": {"agree": 3, "disagree": 0}, "on_each_pair's_order": {"agree": 2, "disagree": 1}}, "r²SCAN against r²SCAN+rVV10": {"on_each_member's_sign": {"agree": 3, "disagree": 0}, "on_each_pair's_order": {"agree": 2, "disagree": 1}, "mean_difference": -1.5, "mean_absolute_difference_as_percent_of_the_mean_size": 16.2, "mean_absolute_difference_in_changes_between_members_as_percent_of_their_mean_size": 74.5}, "PBEsol against r²SCAN+rVV10": {"on_each_member's_sign": {"agree": 3, "disagree": 0}, "on_each_pair's_order": {"agree": 3, "disagree": 0}, "mean_difference": 1.1, "mean_absolute_difference_as_percent_of_the_mean_size": 4.7, "mean_absolute_difference_in_changes_between_members_as_percent_of_their_mean_size": 17.7}, "LDA against r²SCAN+rVV10": {"on_each_member's_sign": {"agree": 3, "disagree": 0}, "on_each_pair's_order": {"agree": 3, "disagree": 0}, "mean_difference": -4.57, "mean_absolute_difference_as_percent_of_the_mean_size": 11.2, "mean_absolute_difference_in_changes_between_members_as_percent_of_their_mean_size": 30.1}}}]}